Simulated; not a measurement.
{"formula": "Ta4SiTe4", "space_group": "Pbam", "property": "optical response and colour of a metal", "method": {"name": "r²SCAN+rVV10", "program": "dft", "known_error": "In our tests on 21 metals, its reflectance near 633 nm missed the measured one by 4 percentage points in the median, but by 19 to 28 in copper, TiN and AuAl₂, and in an earlier test by 38 in VN."}, "notes": ["The spectrum is that of independent particles, without local fields or spin–orbit coupling. The free electrons' damping isn't calculated, but taken as 0.1 eV. The transitions between bands are smeared by 0.1 eV, and their lifetimes, which would smooth peaks and dips, are left out.", "A reflectance is a flat surface's at normal incidence, and the colour is that of its mirror reflection in daylight. They and ε are means over polarisations. The film is free-standing and has that mean ε, and the sunlight is AM1.5G. The sphere is far smaller than the wavelength, and a value for a range is a mean over photon energy. The dip is the lowest clear local minimum from 390 to 750 nm, and its place is only rough.", "Local fields would change ε most for light polarised perpendicular to its chains.", "The remaining notes are on the crystal's structure and ground state.", "The ground state's band edges weren't searched for again with spin–orbit coupling, so its gap with that may be too wide. The ground state's two gaps alone don't show whether spin–orbit coupling has inverted the bands."], "caution": "Some of these results are doubtful; see the notes after them.", "values": {"unscreened_plasma_energy_of_free_electrons_eV": null, "polarisation_of_plasmon_and_onset": "none, as they are those of the mean ε", "lowest_plasmon_eV": null, "interband_onset_eV": null, "reflectance_percent": {"450 nm": 35, "550 nm": 39, "633 nm": 43, "650 nm": 45}, "permittivity_at_633_nm": {"ε1": 5.8, "ε2": 14}, "dip_in_reflectance": {"wavelength_nm": 450, "reflectance_percent": 35}, "interband_ε2": {"0.5 eV": 5.9, "0.75 eV": 4.6, "1 eV": 5.4, "1.25 eV": 10, "1.5 eV": 12, "2 eV": 13, "3 eV": 9.7, "5 eV": 7.4}, "colour_CIELAB": {"L*": 69, "a*": 1, "b*": 4, "C*": 5}, "sunlight_absorbed_by_an_opaque_piece_percent": 60, "daylight_through_a_10_nm_film_percent": 39, "width_of_hyperbolic_range_eV": 0.2, "absorption_of_a_small_sphere_in_water_um2_per_um3": {"400 to 700 nm": 11, "700 to 1350 nm": 2.8}, "mean_interband_ε2_from_800_to_2500_nm": 7.4}, "structure": {"cell": {"a": 10.658, "b": 18.458, "c": 4.791}, "sites": [["Ta", "4g", 0.0616, 0.1185, 0], ["Ta", "4g", 0.2064, 0.9654, 0], ["Ta", "4h", 0.1024, 0.8915, 0.5], ["Ta", "4h", 0.189, 0.0595, 0.5], ["Si", "4e", 0, 0, 0.25], ["Te", "4g", 0.1715, 0.6028, 0], ["Te", "4g", 0.1761, 0.8127, 0], ["Te", "4h", 0.1037, 0.2059, 0.5], ["Te", "4h", 0.1437, 0.4385, 0.5]], "relaxed_in": "r²SCAN+rVV10", "starting_structure": "a measured one from the Crystallography Open Database"}, "ground_state": {"method": "r²SCAN+rVV10", "program": "dft", "energy_above_hull_meV_per_atom": 0, "magnetic_order": "none"}, "notes_on_the_results": {"notes": ["In this method it is a semimetal, whose few free carriers depend on how the Fermi level is smeared. Their plasma energy comes out about 0.7 eV (0.2 along a, 0.3 along b and 1.1 along c), which is too rough to count as a value, and the plasmon gets none either.", "Up to 8 eV, the mean ε₂ of the transitions between bands has local peaks of 19 at 1.8 eV, 14 at 3.7 eV and 10 at 5.6 eV. It is already over 1 at 0.3 eV, the lowest energy that is looked at, so no onset is given.", "At 633 nm, by axis, ε is 9.3 + 11i along a, 9.7 + 9.2i along b and −1.6 + 22i along c. Depending on the polarisation, it reflects 38% along a, 36% along b and 57% along c, a contrast of 21 points.", "Between 0.5 and 5 eV, a small sphere of it in water absorbs with its most prominent peak at 4.68 eV, where its cross-section for each volume is 44 μm² per μm³ and ε is 0.62 + 8.5i for the polarisation that absorbs most. The sphere's plasmon needs ε₁ near −3.5 and a small ε₂.", "From 0.32 eV to 0.52 eV the crystal is hyperbolic: ε₁ is negative for one polarisation and positive for another, and in both larger in size than ε₂. The loss matters least at 0.44 eV, where ε is 15 + 3.6i along a, 15 + 5.2i along b and −25 + 16i along c. Its lower end is set by the negative ε₁, and just beyond it ε is −64 + 67i along c. Its upper end is set by the negative ε₁, and just beyond it ε is −8.7 + 9.2i along c.", "The remaining notes are on the crystal's structure and ground state.", "The ground state's bands, in r²SCAN+rVV10, touch or overlap only slightly, and that functional can close a real gap."]}, "run_times": {"this_property": ["r²SCAN+rVV10 single point with independent-particle optics (36 atoms, 72 k-points, 337 empty bands): 5.9 h on 16 vCPUs (AMD EPYC)."]}}